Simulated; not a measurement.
{"formula": "CuFe2V3O12", "space_group": "P-1", "property": "relaxed structure and formation energy", "method": {"name": "r²SCAN+U (U = 3 eV on Cu, 2.5 eV on Fe and 1 eV on V)", "program": "dft", "known_error": "On oxides, oxysalts and halides of mono- and divalent Cu in our tests, each left out of the fit of its elements' energies, it missed measured formation enthalpies by 0.02 eV per atom on average. Its competing phases and elements may have used any of our builds. Put on one zero, their energies agreed within 0.13 meV per atom in nine of ten, but about one magnetic run in fifty ended in another state."}, "notes": ["A learned potential took the relaxation's first steps, and DFT finished it. No distortion of lower symmetry was looked for, except any that an order of spins or orbitals brings, so the crystal may be unstable against one.", "The hull is built from a list of measured and predicted phases of these elements, in the same method. Most of those were relaxed by a learned potential and then loosely by DFT, which in a few left the potential's cell as it was.", "The energies of the metals with a U, and of O₂, F₂ and Cl₂, each have a shift that is fitted to measured formation enthalpies.", "A label such as Fe1 counts that element's sites, in the structure's order.", "The formation energy is relative to Cu's fitted energy, Fe's fitted energy, V's fitted energy and O₂'s fitted energy.", "Its gap is called direct or indirect in the zone of the magnetic cell, which is twice as large as the crystal's primitive cell and folds its bands.", "In our tests on oxides, the gap in r²SCAN with a U missed measured ones by 0.5 eV on average, and was about as often too wide as too narrow.", "r²SCAN+U can choose the wrong magnetic order, or give one to a crystal that really has none."], "caution": "Some of these results are doubtful; see the notes after them.", "values": {"formation_energy_eV_per_atom": -1.864, "energy_above_hull_meV_per_atom": 66, "band_gap_eV": 0.74, "gap_is_direct": false, "least_direct_gap_eV": 0.76, "density_g_per_cm3": 3.7, "volume_Å3_per_atom": 12.96, "magnetic_order": "antiferromagnetic", "kind_of_order_is_decided_in_this_method": true, "net_moment_μB_per_formula_unit": 0.0, "dimensions_of_bonding": 3, "is_polar": false, "nearest_neighbours_Å": {"V–O": 1.58, "Cu–O": 1.79, "Fe–O": 1.88}, "neighbours": {"Cu": "5 O (4 at 1.79 to 1.87 and 1 at 2.35 Å)", "Fe1 and Fe2": "6 O at 1.88 to 2.22 Å [FeO₆ octahedron, uneven bonds, angles 73 to 104°]", "V1 and V3": "4 O at 1.58 to 1.79 Å [VO₄ tetrahedron, uneven bonds, angles 105 to 114°]", "V2": "4 O at 1.65 to 1.83 Å [VO₄ tetrahedron, uneven bonds, angles 106 to 120°]", "O1, O10 and O12": "1 V at 1.79 to 1.83 Å, 1 Cu at 1.86 to 1.87 Å and 1 Fe at 1.98 to 2.12 Å", "O2, O6, O7 and O8": "1 V at 1.65 to 1.71 Å and 1 Fe at 1.88 to 2.01 Å (V–O–Fe 122 to 168°)", "O3": "1 V at 1.72 Å, 1 Fe at 1.96 Å (V–O–Fe 133°) and 1 Cu at 2.35 Å", "O4": "1 V at 1.78 Å and 2 Fe at 1.94 and 2.22 Å", "O5": "1 V at 1.70 Å and 1 Cu at 1.79 Å (V–O–Cu 154°)", "O9": "1 V at 1.58 Å", "O11": "1 V at 1.75 Å and 2 Fe at 1.97 and 2.11 Å"}, "shortest_distances_of_other_pairs_Å": {"Cu–Fe": 3.04, "Cu–V": 3.13, "Fe–V": 3.19, "Fe–Fe": 3.22, "V–V": 3.61}, "lowest_mixture_of_other_formulas": [{"formula": "Cu3Fe4V6O24", "space_group": "P-1", "share_of_atoms": 0.685, "formation_energy_eV_per_atom": -1.923, "structure_is_from": "OQMD"}, {"formula": "Fe2V4O13", "space_group": "P2_1/c", "share_of_atoms": 0.264, "formation_energy_eV_per_atom": -2.169, "structure_is_from": "the Materials Project"}, {"formula": "O2", "share_of_atoms": 0.028}, {"formula": "Fe2O3", "space_group": "R-3c", "share_of_atoms": 0.023, "formation_energy_eV_per_atom": -1.703, "structure_is_from": "the Materials Project"}], "energy_above_that_mixture_meV_per_atom": 66}, "structure": {"cell": {"a": 6.63, "b": 8.066, "c": 9.747, "alpha": 106.67, "beta": 102.53, "gamma": 102.09}, "sites": [["Cu", "2i", 0.2514, 0.2366, 0.2443], ["Fe", "2i", 0.1208, 0.5674, 0.3902], ["Fe", "2i", 0.4494, 0.2917, 0.9883], ["V", "2i", 0.0902, 0.7764, 0.1118], ["V", "2i", 0.2655, 0.832, 0.7306], ["V", "2i", 0.3821, 0.4037, 0.6681], ["O", "2i", 0.0011, 0.716, 0.725], ["O", "2i", 0.08, 0.6578, 0.2313], ["O", "2i", 0.1611, 0.2801, 0.0133], ["O", "2i", 0.1668, 0.4769, 0.5859], ["O", "2i", 0.1638, -0.0001, 0.2149], ["O", "2i", 0.2698, 0.7348, 0.0144], ["O", "2i", 0.263, 0.8021, 0.5536], ["O", "2i", 0.3144, 0.0491, 0.8246], ["O", "2i", 0.3403, 0.1972, 0.5771], ["O", "2i", 0.369, 0.4828, 0.3522], ["O", "2i", 0.4226, 0.4392, 0.859], ["O", "2i", 0.5008, 0.2311, 0.1852]], "relaxed_in": "r²SCAN+U (U = 3 eV on Cu, 2.5 eV on Fe and 1 eV on V)", "before_relaxation": {"source": "a calculated one from the Materials Project", "space_group": "P-1", "cell": {"a": 6.701, "b": 8.237, "c": 9.987, "alpha": 107.14, "beta": 102.67, "gamma": 102.25}, "sites": [["Cu", "2i", 0.2487, 0.2356, 0.2345], ["Fe", "2i", 0.1225, 0.562, 0.3941], ["Fe", "2i", 0.4522, 0.2946, 0.9846], ["V", "2i", 0.0901, 0.775, 0.1214], ["V", "2i", 0.2708, 0.8323, 0.7353], ["V", "2i", 0.3801, 0.3983, 0.6668], ["O", "2i", 0.0056, 0.7174, 0.7325], ["O", "2i", 0.0745, 0.6625, 0.2436], ["O", "2i", 0.1614, 0.2786, 0.0068], ["O", "2i", 0.1643, 0.4687, 0.5793], ["O", "2i", 0.1779, 0.0032, 0.2185], ["O", "2i", 0.265, 0.7183, 0.0237], ["O", "2i", 0.2725, 0.7947, 0.5587], ["O", "2i", 0.3209, 0.0524, 0.8255], ["O", "2i", 0.3407, 0.1898, 0.5771], ["O", "2i", 0.3681, 0.4819, 0.3476], ["O", "2i", 0.42, 0.4387, 0.8575], ["O", "2i", 0.4997, 0.2308, 0.1758]]}}, "notes_on_the_results": {"notes": ["Through its 5 O, Cu shares edges with 2 Fe, and corners with 5 V. Through its 6 O, each Fe shares edges with 1 Cu and 1 Fe, and corners with 6 V. Through its 4 O, V1 shares corners with 2 Cu and 3 Fe. Through its 4 O, V2 shares corners with 2 Cu and 4 Fe. Through its 4 O, V3 shares corners with 1 Cu and 5 Fe.", "No other structure of this formula was found to lie lower.", "Occupations of the d shells' natural orbitals, out of 1 for each spin, with U = 3 eV on Cu and 2.5 eV on Fe and 1 eV on V: Cu, majority 0.99 × 3, 0.98, 0.68 and minority 0.99 × 3, 0.98, 0.56; Fe1, majority 0.99 × 3, 0.98 × 2 and minority 0.24, 0.22, 0.12, 0.11, 0.10; Fe2, majority 0.99 × 4, 0.98 and minority 0.26, 0.22, 0.11, 0.09, 0.08; V1, majority 0.35, 0.34, 0.33, 0.30, 0.29 and minority 0.35, 0.34, 0.32, 0.30, 0.29. Other sites are left out.", "The electrons with a U may settle in several states, and this is the lowest that a search found in this cell."]}, "run_times": {"relaxation_and_ground_state": ["The learned potential PET-OMat, first guess at the structure, which DFT may not use (36 atoms): 11 s on 4 vCPUs (AMD EPYC).", "r²SCAN+U single point, 4 runs (spin-polarised): from 4 s (72 atoms, 8 k-points, light settings) to 7 s (72 atoms, 48 k-points) on one H100 GPU, summing to 18 s.", "r²SCAN+U single point, 2 runs (36 atoms, 36 k-points, spin-polarised): 79 to 85 s each on 4 vCPUs.", "r²SCAN+U single point, 2 runs (36 atoms, 96 k-points, spin-polarised): 55 to 84 s each on 16 vCPUs.", "r²SCAN+U search for the lowest filling of the orbitals, 2 runs (spin-polarised, light settings): 81 s (72 atoms, 4 k-points) and 9.6 min (36 atoms, 8 k-points) on 4 vCPUs.", "r²SCAN+U relaxation (36 atoms, 45 k-points, spin-polarised, 7 steps): 7 s on one H100 GPU.", "r²SCAN+U relaxation (72 atoms, 36 k-points, spin-polarised, 7 steps): 1.7 min on 16 vCPUs (AMD EPYC).", "r²SCAN+U single point, 39 runs: from 16 s (36 atoms, 48 k-points, spin-polarised, light settings) to 1.9 min (72 atoms, 24 k-points, spin-polarised, light settings) on 16 vCPUs, summing to 36 min.", "r²SCAN+U relaxation (72 atoms, 24 k-points, spin-polarised, 7 steps): 79 s on 16 vCPUs (AMD EPYC).", "r²SCAN+U single point with band energies (72 atoms, 48 k-points, bands at 92 k-points, spin-polarised): 10 s on one H100 GPU.", "r²SCAN+U single point with band energies (72 atoms, 48 k-points, bands at 30 k-points, spin-polarised): 2.3 min on 16 vCPUs (AMD EPYC).", "Together these used 13 vCPU-hours and 35 s of an H100."]}}